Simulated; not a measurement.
{"formula": "MgPd4Al3", "space_group": "P4/mmm", "property": "electric field gradients and quadrupole couplings", "method": {"name": "r²SCAN", "program": "our DFT code", "known_error": "In our tests on 74 crystals, 83 quadrupole couplings of various elements lay typically 10% from the measured ones, and within 25% four times in five, though small ones can be far off."}, "notes": ["The gradients are for atoms at rest. Vzz is the tensor's principal value of largest size. A coupling is the size of eQVzz/h, for the isotope's tabulated quadrupole moment Q (Stone, IAEA, INDC(NDS)-0833, 2021). A site's number counts its element's sites in the structure's order.", "The gradient at Pd is what is left of large parts that cancel. In our repeats of gradients over 0.3 × 10²¹ V/m² that passed our other checks, our DFT code's and VASP's sizes differed by over a quarter at 3 of 36 sites of Pd and 12 of 55 of Pt."], "caution": "Some of these results are doubtful; see the notes after them.", "values": {"sites": {"Mg": {"Vzz_1e21_V_per_m2": -0.15, "asymmetry": 0.0, "isotope": "25Mg", "quadrupole_coupling_size_MHz": 0.703, "highest_NQR_line_MHz": 0.211}, "Pd": {"Vzz_1e21_V_per_m2": -0.55, "asymmetry": 0.58, "isotope": "105Pd", "quadrupole_coupling_size_MHz": 8.84, "highest_NQR_line_MHz": 2.51}, "Al1": {"Vzz_1e21_V_per_m2": -0.52, "asymmetry": 0.0, "Vzz_axis": "along c", "isotope": "27Al", "quadrupole_coupling_size_MHz": 1.86, "highest_NQR_line_MHz": 0.557}, "Al2": {"Vzz_1e21_V_per_m2": 0.49, "asymmetry": 0.0, "Vzz_axis": "along c", "isotope": "27Al", "quadrupole_coupling_size_MHz": 1.75, "highest_NQR_line_MHz": 0.526}, "Al3": {"Vzz_1e21_V_per_m2": 0.26, "asymmetry": 0.0, "Vzz_axis": "along c", "isotope": "27Al", "quadrupole_coupling_size_MHz": 0.91, "highest_NQR_line_MHz": 0.273}}}, "structure": {"cell": {"a": 4.334, "c": 6.186}, "sites": [["Mg", "1a", 0, 0, 0], ["Pd", "4i", 0, 0.5, 0.2596], ["Al", "1b", 0, 0, 0.5], ["Al", "1c", 0.5, 0.5, 0], ["Al", "1d", 0.5, 0.5, 0.5]], "relaxed_in": "r²SCAN", "starting_structure": "a calculated one from the Alexandria database"}, "ground_state": {"method": "r²SCAN", "program": "our DFT code", "energy_above_hull_meV_per_atom": 12, "magnetic_order": "none"}, "notes_on_the_results": {"notes": ["By Löwdin's projections, Al1's p orbital along the axis of Vzz holds 0.92 electrons, and the two across it 0.75 each on average; Al2's p orbital along the axis of Vzz holds 0.74 electrons, and the two across it 0.90 each on average; Al3's p orbital along the axis of Vzz holds 0.77 electrons, and the two across it 0.77 each on average. These counts move charge from anions to cations, so they compare only between sites with like neighbours, and to about 0.03 electron. In our tests an imbalance of under 0.2 electron followed the gradient poorly.", "At Mg and Pd, a coarser mesh of k-points may change the gradient by up to a quarter, or by 0.04 × 10²¹ V/m² where it is small."]}, "run_times": {"this_property": ["Our DFT code, r²SCAN single point with electric field gradients (8 atoms, 3,388 k-points): 10 s on 16 vCPUs (AMD EPYC).", "Our DFT code, r²SCAN single point with electric field gradients (8 atoms, 1,694 k-points): 18 s on 4 vCPUs (AMD EPYC).", "Our DFT code, r²SCAN single point (8 atoms, 720 k-points): 14 s on 4 vCPUs (AMD EPYC).", "Together these used 4.8 vCPU-minutes."]}}